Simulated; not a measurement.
{"formula": "Co2Pd", "space_group": "I4/mmm", "property": "phonon-limited electrical resistivity", "method": {"name": "Harmonic phonons and their coupling to each spin's electrons by linear response in PBEsol, without spin–orbit coupling, and then the Boltzmann equation with the spins held in the ground state's order, whose result our own script scales to the converged plasma energies", "program": "dft", "known_error": "It leaves out magnons and disorder of the spins, and in our tests it gave 0.24 to 0.79 times the measured resistivities of seven magnets that are ordered at 300 K, and Fe's current a polarisation of 21%, against 77% measured in a film (arXiv:2412.20531)."}, "notes": ["Its metals are perfectly ordered here, and a real alloy of them may not be. The resistivity is the ordered model's. Scattering by disorder is left out, and can far outweigh the phonons', so the disordered alloy's may be many times higher.", "The mesh of phonons stands for a supercell 13 Å wide.", "The resistivity that is given without an axis is the inverse of the conductivity's mean over directions, any mean free path is a mean too, and each plasma energy a root mean square.", "The current is shared between the spins by Ziman's formula, as if only phonons scattered, and no collision flipped a spin.", "Magnons and disorder of the spins are left out. They add to the resistivity and mix the two spins' currents, the more so the nearer the ordering temperature is, which isn't calculated here.", "A magnet's phonons are interpolated plainly, with no correction from the mesh for the Fermi surface, which can put λ a fifth or more off.", "These numbers are for spins that are held in order, which can itself make directions differ. If the real crystal orders only below 300 K, or not at all, then at 300 K its current isn't polarised, and any disordered moments may scatter more than the phonons do.", "It's in PBEsol since we don't run r²SCAN's linear response on magnets.", "The remaining notes are on the crystal's structure and ground state.", "r²SCAN puts the magnetic metals Cr, Fe and Co too low in energy beside many of their compounds, so one that has been made can seem unstable, most of all where that element is among its competing phases.", "r²SCAN can give a metal moments that are too large, or that the real one lacks, and can choose the wrong order."], "caution": "Some of these results are doubtful; see the notes after them.", "values": {"resistivity_300K_microohm_cm": 3.0, "resistivity_by_axis_300K_microohm_cm": {"a": 2.8, "c": 3.4}, "current_weighted_mean_free_path_300K_nm": 53, "currents_spin_polarisation_towards_the_majority_percent": 87, "largest_size_of_that_polarisation_along_any_direction_percent": 93, "carriers_by_spin": {"majority": {"plasma_energy_eV": 5.2, "states_at_fermi_level_per_eV_per_atom": 0.17, "electron_phonon_coupling_lambda": 0.1, "transport_electron_phonon_coupling": 0.081}, "minority": {"plasma_energy_eV": 3.8, "states_at_fermi_level_per_eV_per_atom": 0.59, "electron_phonon_coupling_lambda": 0.57, "transport_electron_phonon_coupling": 0.6}}}, "structure": {"cell": {"a": 2.617, "c": 10.802}, "sites": [["Co", "4e", 0, 0, 0.324], ["Pd", "2a", 0, 0, 0]], "relaxed_in": "r²SCAN", "starting_structure": "a calculated one from the Alexandria database"}, "ground_state": {"method": "r²SCAN", "program": "dft", "energy_above_hull_meV_per_atom": 64, "magnetic_order": "ferromagnetic"}, "notes_on_the_results": {"notes": ["The values aren't for the structure given, but for the one to which it relaxes again in PBEsol, where its volume is 3.1% smaller and its cell's proportions change by 2%. The moments within its atoms' spheres are 13% below the ground state's, and its net moment is 3.76 μB per formula unit, against the ground state's 4.19.", "Any mean free path isn't scaled to the converged plasma energies, and its convergence wasn't checked. With an eighth of the points on the mesh for the Fermi surface, the resistivity differs by up to 2%. For any spin that carries much of the current, the full mesh's density of states is within 3% of the converged one. The phonons' own mesh wasn't refined. The phonons were calculated directly at none of the wavevectors that would double the primitive cell, so an instability there could be missed.", "The remaining notes are on the crystal's structure and ground state.", "Learned potentials relaxed some other structures of this formula and put them higher, and DFT didn't calculate them, so one may still be lower."]}, "run_times": {"this_property": ["PBEsol single point (3 atoms, 243 k-points, spin-polarised): 3 s on 4 vCPUs (Intel Xeon 6975P-C).", "PBEsol relaxation, 2 runs (3 atoms, spin-polarised, 6 steps): 8 s (1,125 k-points) and 24 s (6,561 k-points) on 4 vCPUs (Intel Xeon).", "PBEsol DFPT electron–phonon coupling with its ground state and Boltzmann resistivity (3 atoms, 2,025 k-points, 75-point q-mesh, 38,400-point fine k- and q-mesh, spin-polarised): 43 min on 60 vCPUs (AMD EPYC).", "Together these used 43 vCPU-hours."]}}